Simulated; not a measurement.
{"formula": "Cs2BaNpO6", "space_group": "Fm-3m", "property": "relaxed structure and formation energy", "method": {"name": "r²SCAN", "program": "dft", "known_error": "On compounds of Pa to Cm in our tests, with or without rVV10, it missed over 50 measured formation enthalpies by 0.07 to 0.08 eV per atom and 147 volumes by 2.2% on average."}, "notes": ["A learned potential took the relaxation's first steps, and DFT finished it. No distortion of lower symmetry was looked for, except any that an order of spins or orbitals brings, so the crystal may be unstable against one.", "The values with spin–orbit coupling rest on a further run, with no atom moved and the spins started along c. All the others leave it out. With Pa to Cm we haven't tested the coupling's effect on the formation energy against measurement, and it can differ much between functionals and between programs.", "The hull is built from a list of measured and predicted phases of these elements, in the same method. Most of those were relaxed by a learned potential and then loosely by DFT, which in a few left the potential's cell as it was.", "In our tests the cohesive energies of Th to Cm missed by up to 1 eV per atom.", "The states at the Fermi level are averaged over about 0.1 eV.", "The formation energy is relative to bcc Cs, bcc Ba, α-Np and O₂ molecules.", "Our list of phases has no other structure of this formula, so none was compared.", "Neptunium has no stable isotope, so this crystal is radioactive.", "Without a U, r²SCAN can turn an insulating oxide or halide with moments into a metal.", "r²SCAN can give a metal moments that are too large, or that the real one lacks, and can choose the wrong order."], "caution": "Some of these results are doubtful; see the notes after them.", "values": {"formation_energy_eV_per_atom": -2.433, "energy_above_hull_meV_per_atom": 92, "cohesive_energy_eV_per_atom": 4.91, "band_gap_eV": 0.0, "states_at_fermi_level_per_eV_per_atom": 0.85, "unenhanced_sommerfeld_coefficient_mJ_per_K2_per_mol_of_atoms": 2.0, "density_g_per_cm3": 6.17, "volume_Å3_per_atom": 19.82, "magnetic_order": "ferromagnetic", "kind_of_order_is_decided_in_this_method": false, "net_moment_μB_per_formula_unit": 1.0, "formation_energy_with_spin_orbit_eV_per_atom": -2.506, "band_gap_with_spin_orbit_eV": 0.0, "states_at_fermi_level_with_spin_orbit_per_eV_per_atom": 0.9, "dimensions_of_bonding": 3, "is_polar": false, "nearest_neighbours_Å": {"Np–O": 1.99, "Ba–O": 2.64, "Cs–O": 3.29}, "neighbours": {"Cs": "12 O at 3.29 Å [CsO₁₂ cuboctahedron]", "Ba": "6 O at 2.64 Å [BaO₆ octahedron]", "Np": "6 O at 1.99 Å [NpO₆ octahedron]", "O": "1 Np at 1.99 Å, 1 Ba at 2.64 Å and 4 Cs at 3.29 Å"}, "lowest_mixture_of_other_formulas": [{"formula": "CsBa2NpO6", "space_group": "P2_1", "share_of_atoms": 0.5, "formation_energy_eV_per_atom": -2.873, "structure_is_from": "our own calculations"}, {"formula": "Cs2NpO4", "space_group": "I4/mmm", "share_of_atoms": 0.35, "formation_energy_eV_per_atom": -2.701, "structure_is_from": "the Materials Project"}, {"formula": "CsO2", "space_group": "C2/c", "share_of_atoms": 0.15, "formation_energy_eV_per_atom": -0.957, "structure_is_from": "our own calculations"}], "energy_above_that_mixture_meV_per_atom": 92}, "structure": {"cell": {"a": 9.256}, "sites": [["Cs", "8c", 0.25, 0.25, 0.25], ["Ba", "4a", 0, 0, 0], ["Np", "4b", 0.5, 0.5, 0.5], ["O", "24e", 0.2852, 0, 0]], "relaxed_in": "r²SCAN", "before_relaxation": {"source": "a calculated one from the Alexandria database", "space_group": "Fm-3m", "cell": {"a": 9.371}, "sites": [["Cs", "8c", 0.25, 0.25, 0.25], ["Ba", "4a", 0, 0, 0], ["Np", "4b", 0.5, 0.5, 0.5], ["O", "24e", 0.2858, 0, 0]]}}, "notes_on_the_results": {"notes": ["Through its 6 O, Ba shares corners with 6 Np. Through its 6 O, Np shares corners with 6 Ba. That count leaves out Cs.", "The magnetic order is undecided, since a rougher run with opposed spins, which are slight within the atomic spheres, ended near or below parallel spins and wasn't followed up."]}, "run_times": {"relaxation_and_ground_state": ["The learned potential PET-OMat, first guess at the structure, which DFT may not use (10 atoms): 8 s on 4 vCPUs (Intel Xeon).", "r²SCAN single point, 13 runs: from 3 s (10 atoms, 5×5×5 k-mesh, light settings) to 1.8 min (20 atoms, 64 k-points, spin-polarised, light settings) on 4 vCPUs (Intel Xeon), summing to 6.6 min.", "r²SCAN relaxation (10 atoms, 6×6×6 k-mesh, spin-polarised, 4 steps): 13 s on 16 vCPUs (AMD EPYC).", "r²SCAN single point with band energies (10 atoms, 432 k-points, bands at 45 k-points, spin-polarised): 14 s on 16 vCPUs (Intel Xeon).", "r²SCAN single point with band energies (10 atoms, 432 k-points, bands at 2 k-points, spin-polarised): 42 s on 4 vCPUs (Intel Xeon).", "r²SCAN single point with density of states (10 atoms, 5×5×5 k-mesh, 10×10×10 k-mesh for the density of states, spin-polarised): 6 s on 16 vCPUs (AMD EPYC).", "r²SCAN+SOC single point with density of states (10 atoms, 5×5×5 k-mesh, 10×10×10 k-mesh for the density of states): 46 s on 16 vCPUs (AMD EPYC).", "Together these used 51 vCPU-minutes."]}}